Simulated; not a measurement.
{"formula": "AgBi3O6", "space_group": "P2_1/c", "property": "relaxed structure and formation energy", "method": {"name": "r²SCAN", "program": "dft", "known_error": "On oxides and halides in our tests, it missed measured formation enthalpies by 0.07 eV per atom and volumes by 1% on average. Its competing phases and elements may have used any of our builds. Put on one zero, their energies agreed within 0.13 meV per atom in nine of ten, but about one magnetic run in fifty ended in another state."}, "notes": ["The values with spin–orbit coupling rest on a further run, with no atom moved. All the others leave it out. In our tests on four compounds of Pb, formation energies lay 0.12 eV per atom below measured enthalpies on average without the coupling, and 0.03 below with it.", "The hull is built from a list of measured and predicted phases of these elements, in the same method. Most of those were relaxed by a learned potential and then loosely by DFT, which in a few left the potential's cell as it was.", "In our tests the cohesive energies of 22 transition metals missed by 0.4 eV per atom on average, and a compound carries its elements' errors in proportion.", "Without spin–orbit coupling, which lowers free atoms of Tl, Pb, Bi and Po, the cohesive energy is too high.", "A label such as Bi1 counts that element's sites, in the structure's order.", "The formation energy is relative to fcc Ag, rhombohedral Bi and O₂ molecules.", "Our list of phases has no other structure of this formula, so none was compared.", "r²SCAN puts Cu's and Ag's filled d levels too high, so such a compound's gap is typically 0.8 to 1.5 eV too narrow, and can close."], "structure": {"cell": {"a": 5.797, "b": 6.406, "c": 9.644, "beta": 124.09}, "sites": [["Ag", "2a", 0, 0, 0], ["Bi", "2d", 0.5, 0, 0.5], ["Bi", "4e", 0.2383, 0.0408, 0.7496], ["O", "4e", 0.1276, 0.1438, 0.4477], ["O", "4e", 0.3039, 0.7054, 0.4279], ["O", "4e", 0.4165, 0.0681, 0.259]], "relaxed_in": "r²SCAN", "before_relaxation": {"source": "a calculated one from the Alexandria database", "space_group": "P2_1/c", "cell": {"a": 5.935, "b": 6.476, "c": 9.755, "beta": 124.86}, "sites": [["Ag", "2a", 0, 0, 0], ["Bi", "2d", 0.5, 0, 0.5], ["Bi", "4e", 0.2535, 0.051, 0.7606], ["O", "4e", 0.1236, 0.1452, 0.4346], ["O", "4e", 0.3265, 0.69, 0.4461], ["O", "4e", 0.4072, 0.0624, 0.2521]]}}, "values": {"formation_energy_eV_per_atom": -0.978, "energy_above_hull_meV_per_atom": 38, "cohesive_energy_eV_per_atom": 3.65, "band_gap_eV": 1.3, "gap_is_direct": false, "least_direct_gap_eV": 1.34, "density_g_per_cm3": 9.3, "volume_Å3_per_atom": 14.83, "magnetic_order": "none", "formation_energy_with_spin_orbit_eV_per_atom": -0.841, "band_gap_with_spin_orbit_eV": 1.25, "least_direct_gap_with_spin_orbit_eV": 1.29, "dimensions_of_bonding": 3, "is_polar": false, "nearest_neighbours_Å": {"Bi–O": 2.11, "Ag–O": 2.34}, "neighbours": {"Ag": "6 O (2 at 2.34, 2 at 2.53 and 2 at 2.59 Å) [AgO₆ octahedron, uneven bonds, angles 79 to 101°]", "Bi1": "6 O (2 at 2.11, 2 at 2.13 and 2 at 2.14 Å) [BiO₆ octahedron, angles 86 to 94°]", "Bi2": "6 O (3 at 2.16 to 2.23 and 3 at 2.69 to 2.93 Å) [BiO₃ trigonal pyramid; 2 more O at 3.07 to 3.09 Å]", "O1": "3 Bi (1 at 2.13, 1 at 2.23 and 1 at 2.69 Å, the nearest two 109° apart) and 1 Ag at 2.53 Å", "O2": "3 Bi (1 at 2.11, 1 at 2.20 and 1 at 2.93 Å, the nearest two 136° apart) and 1 Ag at 2.59 Å", "O3": "3 Bi (1 at 2.14, 1 at 2.16 and 1 at 2.69 Å) and 1 Ag at 2.34 Å"}, "shortest_distances_of_other_pairs_Å": {"Ag–Bi": 3.4, "Bi–Bi": 3.5}, "lowest_mixture_of_other_formulas": [{"formula": "Bi4O7", "space_group": "P-1", "share_of_atoms": 0.733, "formation_energy_eV_per_atom": -1.197, "structure_is_from": "the Materials Project"}, {"formula": "Ag2BiO3", "space_group": "Pnn2", "share_of_atoms": 0.2, "formation_energy_eV_per_atom": -0.641, "structure_is_from": "the Materials Project"}, {"formula": "AgO", "space_group": "P2_1/c", "share_of_atoms": 0.067, "formation_energy_eV_per_atom": -0.156, "structure_is_from": "the Materials Project"}], "energy_above_that_mixture_meV_per_atom": 38}, "notes_on_the_results": {"notes": ["DFT reaches this structure both by itself and after a learned potential has taken the relaxation's first steps. No distortion of lower symmetry was looked for, except any that an order of spins or orbitals brings, so the crystal may be unstable against one.", "Through its 6 O, Ag shares edges with 4 Bi, and corners with 10 Bi. Through its 6 O, Bi1 shares edges with 4 Bi, and corners with 6 Ag and 4 Bi (Bi–O–Bi 109 to 136°). Through its 6 O, Bi2 shares edges with 2 Ag and 4 Bi, and corners with 2 Ag and 4 Bi (Bi–O–Bi 109 to 136°).", "The relaxed crystal is itself among the listed phases, one from Alexandria.", "No moments survive from a start with parallel spins.", "The band gap is indirect, from a point near k = (0.14, 0.03, −0.08) to a point near k = (0, 0.27, 0). At their nearest, the two edges' k-points lie 0.28 Å⁻¹ apart. The least direct gap lies at a point near k = (0, 0.23, 0). Here k is in the reciprocal axes of the conventional cell."]}, "run_times": {"relaxation_and_ground_state": ["The learned potential PET-MAD, first guess at the structure, which DFT may not use (20 atoms): 15 s on 4 vCPUs (AMD EPYC).", "r²SCAN single point, 3 runs (20 atoms): from 9 s (24 k-points) to 22 s (36 k-points, spin-polarised) on 4 vCPUs (AMD EPYC), summing to 50 s.", "r²SCAN single point (20 atoms, 120 k-points): 12 s on 16 vCPUs (AMD EPYC).", "r²SCAN relaxation, 2 runs (20 atoms, 36 k-points): 12 s (7 steps) and 12 s (9 steps) on 16 vCPUs (AMD EPYC).", "r²SCAN single point with band energies, 2 runs (20 atoms, 36 k-points): 8 s (bands at 28 k-points) and 17 s (bands at 94 k-points) on 16 vCPUs (AMD EPYC).", "r²SCAN single point with band energies (20 atoms, 36 k-points, bands at 9 k-points): 12 s on 4 vCPUs (AMD EPYC).", "r²SCAN+SOC single point with band energies (20 atoms, 24 k-points, bands at 14 k-points): 16 s on 16 vCPUs (AMD EPYC).", "Together these used 26 vCPU-minutes."]}}